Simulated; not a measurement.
{"formula": "In6Ga8Sn", "space_group": "R-3", "property": "Bader charges", "method": {"name": "r²SCAN, with Bader's analysis of the density", "program": "our DFT code", "known_error": "In our tests on over 100 crystals, our DFT code's and VASP's mean charges of an element differed by 0.01 e in the median, and by about 0.3 e at most, in perchlorates, where our DFT code's match a calculation with all the electrons."}, "notes": ["A Bader charge is not an oxidation state: in a salt it's usually smaller, and in an alloy it also counts how the atoms share the space.", "Our own script averages the atoms' charges, and gives any maximum of the density on a bond between two like atoms of a non-metal or metalloid to those atoms.", "Electrons between the atoms, as in an electride, count as an atom's unless the density has a maximum there.", "The values leave out spin–orbit coupling.", "The remaining notes are on the crystal's structure and ground state.", "r²SCAN puts grey tin, the reference for Sn, about 0.1 eV per atom too far below white tin, the metal (against the real difference in Mehl et al., arXiv:2010.07168). So a metal's formation energy can be about 0.1 eV too high for each Sn atom, as our fit to measured intermetallics also finds, with a wide scatter. That changes its energy above the hull only where elemental Sn is a competing phase."], "values": {"mean_charges_e": {"In": 0.21, "Ga": -0.15, "Sn": -0.05}, "mean_basin_volumes_Å3": {"In": 24.8, "Ga": 22.0, "Sn": 29.8}}, "structure": {"cell": {"a": 7.146, "c": 24.042}, "sites": [["In", "18f", -0.0076, 0.3462, 0.9278], ["Ga", "6c", 0, 0, 0.3303], ["Ga", "18f", 0.0005, 0.327, 0.1437], ["Sn", "3a", 0, 0, 0]], "relaxed_in": "r²SCAN", "starting_structure": "a calculated one from the Alexandria database"}, "ground_state": {"method": "r²SCAN", "program": "our DFT code", "energy_above_hull_meV_per_atom": 80, "magnetic_order": "none"}, "run_times": {"this_property": ["Our DFT code, r²SCAN single point with Bader charges (15 atoms, 245 k-points): 7 s on 16 vCPUs (AMD EPYC)."]}}